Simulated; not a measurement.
{"material": "AgMg(110) on WB(112) (α-MoB structure)", "family": "metal films on borides", "design": {"metal": "AgMg(110)", "substrate": "WB(112)"}, "interface": "AgMg(110) on WB(112) (α-MoB structure)", "metal_structure": "caesium chloride", "model": "A clean film on a clean face, at 0 K. It is strained to a common cell with at least six of its atoms to a layer, and never to a smaller one or a multiple of that, even where the two lattices match, so it usually meets the face at many different sites. The work of adhesion is the work to part them, or twice the metal's surface energy if that is less. The contact angle follows from it by the Young–Dupré equation.", "method": "r²SCAN+rVV10 with PAW at 450 eV, in the DFT code. The learned potential PET-MAD searched for the face's reconstruction and the film's placing, and DFT relaxed the lowest that it found, with the ceramic's lower half held and the film's outer layers rigid. There is no dipole correction. Each material's crystal and surface energy, and an insulator's band edges, were calculated once beforehand, and aren't among this design's timed runs.", "check_against_measurements": {"summary": "The work of adhesion was compared with published wetting, mostly read at second hand (Samsonov 1973, Passerone 2006 and 2007, and others). Nearly all is of liquid drops, whose works were divided by 0.78, the median ratio of the liquids' measured tensions to the calculated surface energies. On 18 pairs, changes were 1.21 J/m² off, against 1.36 for predicting none. All 18 were calculated to wet fully, though 13 were measured at over 90°, perhaps on oxidised faces. Each value is then twice the metal's surface energy, whatever the substrate. With one disputed pair, Cu on TiB₂, the method is no better than predicting no change. The height is unchecked. Those pairs are all on TiB₂, ZrB₂ and HfB₂, so the other borides are unchecked, as are films of Sb, Bi and compounds.", "properties": {"work of adhesion": {"bar": "missed, with an error in a change of 1.21 J/m² where at most 0.45 was allowed, and 55% of signs right where 80% were needed", "least_change_taken_as_resolved": "1.3 J/m²"}}}, "warnings": ["The film is perfectly ordered, and none of its elements is let gather at a face. Its contact angle is only formal."], "work_of_adhesion_J_per_m2": 2.18, "work_to_part_J_per_m2": 2.38, "work_to_part_before_sides_relax_J_per_m2": 2.74, "work_to_part_by_PET_MAD_J_per_m2": 2.09, "given_back_as_sides_relax_J_per_m2": {"film": 0.17, "ceramic": 0.19}, "contact_angle_degrees": 0, "metal_surface_energy_J_per_m2": 1.09, "ceramic_surface_energy_mean_of_both_faces_J_per_m2": 2.81, "first_layer_above_highest_ceramic_atom_angstrom": 2.0, "first_layer_to_nearest_ceramic_atom": {"Ag–B": {"least_angstrom": 2.21, "mean_angstrom": 2.46, "film_atoms": 5, "film_atoms_near_the_least": 4, "near_means_within_angstrom": 0.35}, "Ag–W": {"least_angstrom": 2.81, "mean_angstrom": 2.96, "film_atoms": 5, "film_atoms_near_the_least": 5, "near_means_within_angstrom": 0.35}, "Mg–B": {"least_angstrom": 2.44, "mean_angstrom": 2.65, "film_atoms": 5, "film_atoms_near_the_least": 4, "near_means_within_angstrom": 0.35}, "Mg–W": {"least_angstrom": 2.73, "mean_angstrom": 2.84, "film_atoms": 5, "film_atoms_near_the_least": 5, "near_means_within_angstrom": 0.35}}, "in_the_top_angstrom_of_a_cell_of_the_bare_face": "4 B and 4 W", "area_angstrom2": 77.0, "film_principal_strains": [0.0608, -0.0499], "angle_as_laid_between_film_shortest_in_plane_bond_and_face_shortest_repeat_degrees": 38.3, "k_mesh": [6, 2, 1], "crystals": ["WB is indexed in I41/amd, with a = 3.124 Å, c = 16.869 Å, as DFT relaxed it. It started from the Crystallography Open Database's entry 9008954, which PET-MAD relaxed first.", "AgMg is indexed in Pm-3m, with a = 3.288 Å, as DFT relaxed it. It started from the Crystallography Open Database's entry 1509456, which PET-MAD relaxed first."], "structure_relaxed_by_PET_MAD": {"cell_angstrom": [[4.417, 0.0, 0.0], [0.0, 17.438, 0.0], [0.0, 0.0, 27.19]], "elements": ["B", "B", "B", "B", "W", "W", "W", "W", "W", "W", "W", "W", "B", "B", "B", "B", "B", "B", "B", "B", "W", "W", "W", "W", "W", "W", "W", "W", "B", "B", "B", "B", "B", "B", "B", "B", "W", "W", "W", "W", "W", "W", "W", "W", "B", "B", "B", "B", "B", "B", "B", "B", "W", "W", "W", "W", "W", "W", "W", "W", "B", "B", "B", "B", "Mg", "Mg", "Mg", "Mg", "Mg", "Ag", "Ag", "Ag", "Ag", "Ag", "Mg", "Mg", "Mg", "Mg", "Mg", "Ag", "Ag", "Ag", "Ag", "Ag", "Mg", "Mg", "Mg", "Mg", "Mg", "Ag", "Ag", "Ag", "Ag", "Ag", "Mg", "Mg", "Mg", "Mg", "Mg", "Ag", "Ag", "Ag", "Ag", "Ag"], "positions_angstrom": [[3.302, 6.413, 5.5], [3.302, 15.132, 5.5], [0.013, 2.053, 5.5], [0.013, 10.772, 5.5], [2.204, 2.634, 5.838], [2.204, 11.353, 5.838], [1.11, 6.994, 5.838], [1.11, 15.713, 5.838], [3.298, 0.02, 6.148], [3.298, 8.739, 6.148], [0.016, 4.379, 6.148], [0.016, 13.098, 6.148], [2.252, 5.002, 5.744], [2.252, 13.721, 5.744], [1.062, 0.642, 5.743], [1.062, 9.361, 5.743], [1.091, 5.796, 7.663], [1.091, 14.515, 7.663], [2.222, 1.437, 7.663], [2.222, 10.156, 7.663], [0.025, 2.096, 7.854], [0.025, 10.815, 7.854], [3.288, 6.456, 7.854], [3.288, 15.174, 7.854], [1.104, 8.185, 8.246], [1.104, 16.904, 8.246], [2.209, 3.826, 8.246], [2.209, 12.545, 8.246], [0.0, 4.491, 8.42], [0.0, 13.21, 8.42], [3.313, 0.132, 8.42], [3.313, 8.85, 8.42], [3.298, 5.241, 9.799], [3.309, 13.958, 9.832], [-0.003, 0.88, 9.793], [0.024, 9.607, 9.838], [2.211, 1.564, 9.944], [2.237, 10.275, 9.978], [1.09, 5.918, 9.954], [1.095, 14.634, 9.976], [3.303, 7.643, 10.376], [3.29, 16.359, 10.346], [0.004, 3.285, 10.354], [0.038, 12.009, 10.408], [2.195, 3.957, 10.56], [2.231, 12.694, 10.606], [1.113, 8.321, 10.597], [1.098, 17.048, 10.56], [1.06, 4.679, 12.089], [1.112, 13.446, 12.137], [2.208, 0.394, 12.131], [2.252, 9.06, 12.262], [-0.014, 1.055, 12.036], [0.049, 9.743, 12.124], [3.29, 5.366, 12.055], [3.319, 14.146, 12.131], [1.104, 7.032, 12.418], [1.083, 15.879, 12.413], [2.193, 2.726, 12.401], [2.277, 11.459, 12.468], [0.001, 3.34, 12.687], [0.085, 12.11, 12.752], [3.312, 7.722, 12.726], [3.27, 16.512, 12.611], [5.838, 0.595, 14.549], [5.616, 4.604, 14.493], [5.439, 8.043, 14.95], [5.392, 11.133, 14.917], [5.548, 14.255, 14.636], [3.641, 2.473, 14.831], [3.283, 6.413, 14.74], [3.203, 9.632, 14.885], [3.277, 12.769, 14.928], [3.41, 15.998, 14.771], [3.428, 0.692, 17.018], [3.392, 4.295, 16.984], [3.329, 7.766, 17.167], [3.318, 11.202, 17.201], [3.362, 14.632, 17.136], [5.644, 2.51, 16.907], [5.567, 6.003, 16.995], [5.541, 9.514, 17.2], [5.529, 12.919, 17.089], [5.619, 16.369, 16.909], [5.563, 0.748, 19.365], [5.563, 4.236, 19.365], [5.563, 7.724, 19.365], [5.563, 11.211, 19.365], [5.563, 14.699, 19.365], [3.354, 2.492, 19.365], [3.354, 5.98, 19.365], [3.354, 9.467, 19.365], [3.354, 12.955, 19.365], [3.354, 16.442, 19.365], [3.354, 0.748, 21.69], [3.354, 4.236, 21.69], [3.354, 7.724, 21.69], [3.354, 11.211, 21.69], [3.354, 14.699, 21.69], [5.563, 2.492, 21.69], [5.563, 5.98, 21.69], [5.563, 9.467, 21.69], [5.563, 12.955, 21.69], [5.563, 16.442, 21.69]]}, "structure_relaxed_by_DFT": {"cell_angstrom": [[4.417, 0.0, 0.0], [0.0, 17.438, 0.0], [0.0, 0.0, 27.19]], "elements": ["B", "B", "B", "B", "W", "W", "W", "W", "W", "W", "W", "W", "B", "B", "B", "B", "B", "B", "B", "B", "W", "W", "W", "W", "W", "W", "W", "W", "B", "B", "B", "B", "B", "B", "B", "B", "W", "W", "W", "W", "W", "W", "W", "W", "B", "B", "B", "B", "B", "B", "B", "B", "W", "W", "W", "W", "W", "W", "W", "W", "B", "B", "B", "B", "Mg", "Mg", "Mg", "Mg", "Mg", "Ag", "Ag", "Ag", "Ag", "Ag", "Mg", "Mg", "Mg", "Mg", "Mg", "Ag", "Ag", "Ag", "Ag", "Ag", "Mg", "Mg", "Mg", "Mg", "Mg", "Ag", "Ag", "Ag", "Ag", "Ag", "Mg", "Mg", "Mg", "Mg", "Mg", "Ag", "Ag", "Ag", "Ag", "Ag"], "positions_angstrom": [[3.302, 6.413, 5.5], [3.302, 15.132, 5.5], [0.013, 2.053, 5.5], [0.013, 10.772, 5.5], [2.204, 2.634, 5.838], [2.204, 11.353, 5.838], [1.11, 6.994, 5.838], [1.11, 15.713, 5.838], [3.298, 0.02, 6.148], [3.298, 8.739, 6.148], [0.016, 4.379, 6.148], [0.016, 13.098, 6.148], [2.252, 5.002, 5.744], [2.252, 13.721, 5.744], [1.062, 0.642, 5.743], [1.062, 9.361, 5.743], [1.091, 5.796, 7.663], [1.091, 14.515, 7.663], [2.222, 1.437, 7.663], [2.222, 10.156, 7.663], [0.025, 2.096, 7.854], [0.025, 10.815, 7.854], [3.288, 6.456, 7.854], [3.288, 15.174, 7.854], [1.104, 8.185, 8.246], [1.104, 16.904, 8.246], [2.209, 3.826, 8.246], [2.209, 12.545, 8.246], [0.0, 4.491, 8.42], [0.0, 13.21, 8.42], [3.313, 0.132, 8.42], [3.313, 8.85, 8.42], [3.297, 5.245, 9.79], [3.308, 13.961, 9.822], [-0.002, 0.885, 9.791], [0.019, 9.607, 9.826], [2.206, 1.563, 9.94], [2.23, 10.277, 9.956], [1.09, 5.921, 9.945], [1.094, 14.635, 9.958], [3.303, 7.636, 10.378], [3.285, 16.36, 10.349], [0.001, 3.282, 10.356], [0.036, 11.999, 10.402], [2.186, 3.947, 10.541], [2.222, 12.684, 10.579], [1.117, 8.311, 10.56], [1.101, 17.033, 10.534], [1.078, 4.654, 12.085], [1.12, 13.414, 12.119], [2.197, 0.365, 12.121], [2.233, 9.045, 12.287], [-0.027, 1.022, 12.021], [0.028, 9.718, 12.088], [3.306, 5.334, 12.031], [3.331, 14.119, 12.104], [1.106, 7.021, 12.392], [1.085, 15.854, 12.393], [2.187, 2.706, 12.396], [2.27, 11.435, 12.443], [0.002, 3.319, 12.683], [0.078, 12.074, 12.751], [3.313, 7.696, 12.724], [3.272, 16.482, 12.621], [5.835, 0.584, 14.551], [5.623, 4.567, 14.517], [5.459, 8.019, 14.929], [5.419, 11.128, 14.906], [5.569, 14.261, 14.65], [3.641, 2.457, 14.792], [3.293, 6.396, 14.692], [3.226, 9.602, 14.846], [3.304, 12.768, 14.862], [3.428, 15.987, 14.772], [3.43, 0.68, 16.988], [3.394, 4.287, 16.964], [3.334, 7.759, 17.124], [3.324, 11.198, 17.154], [3.359, 14.606, 17.113], [5.635, 2.516, 16.871], [5.574, 5.991, 16.985], [5.549, 9.495, 17.183], [5.537, 12.914, 17.086], [5.615, 16.35, 16.864], [5.567, 0.741, 19.336], [5.567, 4.228, 19.336], [5.567, 7.716, 19.336], [5.567, 11.203, 19.336], [5.567, 14.691, 19.336], [3.358, 2.484, 19.336], [3.358, 5.972, 19.336], [3.358, 9.459, 19.336], [3.358, 12.947, 19.336], [3.358, 16.434, 19.336], [3.358, 0.741, 21.66], [3.358, 4.228, 21.66], [3.358, 7.716, 21.66], [3.358, 11.203, 21.66], [3.358, 14.691, 21.66], [5.567, 2.484, 21.66], [5.567, 5.972, 21.66], [5.567, 9.459, 21.66], [5.567, 12.947, 21.66], [5.567, 16.434, 21.66]]}, "work_of_adhesion_is_capped": "The calculated work to part is larger than the metal's own work of cohesion, so the work of adhesion is the latter. The work to part is the interface's, and a margin of under about 0.1 J/m² doesn't settle which would break first.", "run_times": ["search of a film's placings with PET-MAD (104 atoms): 74 s on 16 vCPUs (AMD EPYC).", "r²SCAN+rVV10 relaxation of a slab, 5 runs (40 to 104 atoms): 76 to 201 s each on 16 vCPUs (AMD EPYC)."]}